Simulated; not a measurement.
{"formula": "Ti2VPd", "space_group": "P4/mmm", "property": "surface energy and work function", "of": {"face": "(1 0 1)", "termination": "half a plane of V, with Ti at 0.73 Å beneath it as cut"}, "method": {"name": "r²SCAN on a slab", "program": "dft", "known_error": "In our r²SCAN tests on four faces of Fe and Ni, work functions were 0.25 to 1.0 eV too low, and Fe's mean surface energy matched measurement; other magnets' are untested."}, "notes": ["The surface stress is rough: in our test on one face of a metal, it went from 0.8 to 1.9 N/m with the mesh and the thickness.", "The moments are sizes, for each element's outermost atoms, however deep those lie. Each is within a sphere whose radius is about 0.4 of its atom's shortest bond, so a change in that bond at the face changes the value by that alone.", "The cut leaves half of one plane on each side, and a face that ends in a whole plane can have very different values.", "The cut breaks 18.2 Ti–Pd (2.74 to 2.76 Å), 18.2 Ti–V (2.65 to 2.72 Å), 13.7 Ti–Ti (3.13 to 3.26 Å), 6.8 V–V (3.07 to 3.19 Å), 4.6 Pd–Pd (3.12 to 3.14 Å) and 4.6 V–Pd (3.14 Å) bonds per nm², for the two new faces together.", "The slab is bare and stoichiometric. A learned potential (PET-OMat) chose its cut and starting positions, from which r²SCAN relaxed it. A reconstruction may have been missed, and no other thickness was tried.", "The remaining notes are on the crystal's structure and ground state.", "A non-collinear magnetic order, of which none was calculated, may be lower.", "r²SCAN can give a metal moments that are too large, or that the real one lacks, and can choose the wrong order."], "caution": "Some of these results are doubtful; see the notes after them.", "values": {"surface_energy_J_per_m2": 2.16, "work_function_eV": 3.57, "tensile_surface_stress_averaged_over_directions_N_per_m": 1.5, "outer_atoms_move_out_from_slab_middle_A": {"V": -0.21}, "moment_within_spheres_of_topmost_atoms_μB": {"V": 2.3}, "their_moment_within_spheres_in_the_crystal_μB": {"V": 1.28}}, "structure": {"cell": {"a": 3.129, "c": 6.278}, "sites": [["Ti", "2g", 0, 0, 0.2406], ["V", "1c", 0.5, 0.5, 0], ["Pd", "1d", 0.5, 0.5, 0.5]], "relaxed_in": "r²SCAN", "starting_structure": "a calculated one from the Open Quantum Materials Database", "slab": {"atoms": 64, "thickness_A": 11.2, "surface_cell": {"a": 7.68, "b": 11.73, "gamma": 102.8}}}, "ground_state": {"method": "r²SCAN", "program": "dft", "energy_above_hull_meV_per_atom": 0, "magnetic_order": "antiferromagnetic"}, "notes_on_the_results": {"notes": ["The slab was started in the crystal's magnetic order, and no other was tried, but the spins of some V atoms near a face turned over.", "Another cut of this face gives 2.1 J/m², as the mean of its two sides.", "The remaining notes are on the crystal's structure and ground state.", "In its magnetic order, a distortion strains the crystal by up to 0.2% and shifts atoms by up to 0.04 Å, which is averaged out in the structure that is given."]}, "run_times": {"this_property": ["The learned potential PET-OMat, first guess at the structure, which DFT may not use (16 atoms): 6 s on 4 vCPUs (AMD EPYC).", "The learned potential PET-OMat, screening and relaxations of candidate slabs, 3 runs (at most 96 atoms): from 25 s (1 face) to 1.8 min (9 faces) on 16 vCPUs, summing to 2.9 min.", "r²SCAN relaxation in a fixed cell, 4 runs (spin-polarised, cell with vacuum): from 2.0 min (32 atoms, 45 k-points, 5 steps) to 18 min (64 atoms, 20 k-points, 8 steps) on 16 vCPUs, summing to 43 min.", "r²SCAN single point, 7 runs (spin-polarised): from 58 s (16 atoms, 945 k-points) to 20 min (64 atoms, 40 k-points, cell with vacuum) on 16 vCPUs, summing to 53 min.", "Together these used 26 vCPU-hours.", "These runs were for 4 cuts of its faces together."]}}